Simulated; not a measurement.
{"formula": "YPd3Au4", "space_group": "I4/mmm", "property": "plasma frequency and Fermi velocity", "method": {"name": "r²SCAN", "program": "The DFT code and BoltzTraP2 26.3.1", "known_error": "In our tests on 28 metals, its plasma frequencies missed the measured ones by 13% in the median and were mostly too high, most of all in the magnets Fe and FeSn, at 1.7 and 2.6 times the measured."}, "notes": ["BoltzTraP2 interpolated the bands from 918 irreducible k-points. The sums over the Fermi surface are at 300 K, without spin–orbit coupling. The plasma frequency is Drude's, unscreened. All electrons are taken to have one mean free path λ, which isn't calculated. Correlations that make electrons heavier are left out."], "structure": {"cell": {"a": 4.137, "c": 16.309}, "sites": [["Y", "2a", 0, 0, 0], ["Pd", "2b", 0, 0, 0.5], ["Pd", "4e", 0, 0, 0.2532], ["Au", "8g", 0, 0.5, 0.1309]], "relaxed_in": "r²SCAN", "starting_structure": "a calculated one from the Alexandria database"}, "values": {"plasma_frequency_eV": 3.72, "rms_fermi_velocity_1e5_m_per_s": 4.22, "resistivity_times_mean_free_path_1e-16_ohm_m2": 17.0, "lowest_plasma_frequency_eV": 3.12, "highest_plasma_frequency_eV": 3.99, "resistivity_times_mean_free_path_along_best_axis_1e-16_ohm_m2": 14.7, "resistivity_times_mean_free_path_along_worst_axis_1e-16_ohm_m2": 24.7}, "ground_state": {"method": "r²SCAN", "program": "dft", "energy_above_hull_meV_per_atom": 52, "magnetic_order": "none"}, "notes_on_the_results": {"notes": ["The plasma frequency is 3.99 eV in the ab plane and 3.12 along c, with a root mean square of 3.72. On their own k-mesh, these sums have 0.52 states per eV and atom at the Fermi level.", "The resistivity times λ is 14.7 × 10⁻¹⁶ Ω m² in the ab plane and 24.7 along c, with a harmonic mean of 17.0.", "The remaining notes are on the crystal's structure and ground state.", "Another structure of this formula, one from Alexandria in space group Immm, lies 34 meV per atom below the crystal."]}, "run_times": {"this_property": ["r²SCAN single point with band energies, 2 runs (8 atoms, 400 k-points): 20 s (bands at 60 k-points) and 31 s (bands at 157 k-points) on 4 vCPUs (Intel Xeon).", "r²SCAN single point with band energies, 5 runs (8 atoms, 400 k-points): from 7 s (bands at 351 k-points) to 29 s (bands at 320 k-points) on 16 vCPUs, summing to 81 s.", "BoltzTraP2, band interpolation and Boltzmann transport, 4 runs (8 atoms, 5 bands): from 6 s (60 irreducible k-points) to 12 s (918 irreducible k-points) on 4 vCPUs (AMD EPYC), summing to 35 s.", "Together these used 27 vCPU-minutes."]}}